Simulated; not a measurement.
{"formula": "Co3TeO8", "space_group": "R-3m", "property": "Bader charges", "method": {"name": "r²SCAN+U+rVV10 (U = 2.3 eV on Co), with Bader's analysis of the density", "program": "our DFT code", "known_error": "In our tests on over 100 crystals, our DFT code's and VASP's mean charges of an element differed by 0.01 e in the median, and by about 0.3 e at most, in perchlorates, where our DFT code's match a calculation with all the electrons."}, "notes": ["Sites are numbered by element in the order of the structure's list, and are given only where an element's atoms differ by 0.05 e or more.", "A Bader charge is not an oxidation state: in a salt it's usually smaller, and in an alloy it also counts how the atoms share the space.", "Our own script averages the atoms' charges, and gives any maximum of the density on a bond between two like atoms of a non-metal or metalloid to those atoms.", "Electrons between the atoms, as in an electride, count as an atom's unless the density has a maximum there.", "The values leave out spin–orbit coupling.", "The remaining notes are on the crystal's structure and ground state.", "r²SCAN+U+rVV10 can choose the wrong magnetic order, or give one to a crystal that really has none."], "caution": "The crystal's structure or ground state is in some doubt; see the notes after the results.", "values": {"mean_charges_e": {"Co": 1.55, "Te": 3.31, "O": -1.0}, "charges_of_unlike_sites_e": {"O1": -0.87, "O2": -1.04}, "mean_basin_volumes_Å3": {"Co": 7.2, "Te": 8.8, "O": 12.0}}, "structure": {"cell": {"a": 5.757, "c": 13.259}, "sites": [["Co", "9d", 0.5, 0, 0.5], ["Te", "3b", 0, 0, 0.5], ["O", "6c", 0, 0, 0.231], ["O", "18h", 0.1651, 0.8349, 0.0928]], "relaxed_in": "r²SCAN+U+rVV10 (U = 2.3 eV on Co)", "starting_structure": "a calculated one from the Materials Project"}, "ground_state": {"method": "r²SCAN+U+rVV10", "program": "our DFT code", "energy_above_hull_meV_per_atom": 144, "magnetic_order": "ferromagnetic"}, "notes_on_the_results": {"notes": ["The remaining notes are on the crystal's structure and ground state.", "Another structure of this formula, one from the Materials Project in space group P6_3mc, lies 48 meV per atom below the crystal.", "The crystal comes out as a metal with its U, which suits insulators: a U favours moments, and an order of charges or orbitals that would open a gap can be missed."]}, "run_times": {"this_property": ["Our DFT code, r²SCAN+U+rVV10 single point with Bader charges (12 atoms, 7×7×7 k-mesh, spin-polarised): 33 s on 16 vCPUs (AMD EPYC)."]}}